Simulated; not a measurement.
{"formula": "Ba4VN4", "space_group": "P-1", "property": "orbital make-up of the electronic states", "method": {"name": "r²SCAN, with Löwdin's projections of the states", "program": "our DFT code", "known_error": "In our tests on 61 crystals, our DFT code and VASP agreed within 0.05 eV on a centre and 1 point on a share nine times in ten, but another choice of orbitals often changes a share by 10 to 60% of itself, and typically moves a centre by 0.1 eV, or by 0.3 for an early metal's d and 0.7 for a metal's p."}, "notes": ["Our DFT code projects the states on free atoms' orbitals, made orthogonal by Löwdin's method, and our own script averages over energy, so counts and shares are approximate.", "A shell's centre is the mean energy of the middle 80% of its filled states, over all its element's atoms, and its marks are the means around their 10% and 90% points. Its count includes its share of the bonds, so a formally empty shell has one too.", "What a shell has below the lowest energy that is counted, as in the 2s bands of N, O and F, is left out, so its count can be short.", "Energies are from the valence-band top, and states are counted down to −12 eV, or −17 for Ba 5p. A shell may have gaps between its marks, so its centre is a mean and needn't be a level. Weight in a distant band can pull a mark far out, and the centre too.", "The shares of the highest filled and the lowest empty state are means over any states that are degenerate with them. Those within 0.3 eV can differ, since a flatter band nearby can outweigh that state.", "The rest of the states lies in shells that aren't named, such as most elements' outer s, or in no orbital, as between the atoms. Most metals' empty p shells aren't projected on, so their neighbours' counts and shares take in part of that weight.", "The empty d shell of Ba is projected on for the shares, and not for the counts.", "The d shell of Ba is wide enough to take in part of the neighbours' states, so its weight in the filled states can be too high.", "These states are calculated without spin–orbit coupling, which would split Ba 5p."], "caution": "The crystal's structure or ground state is in some doubt; see the notes after the results.", "structure": {"cell": {"a": 6.666, "b": 7.185, "c": 9.863, "alpha": 69.52, "beta": 75.48, "gamma": 69.77}, "sites": [["Ba", "2i", 0.0858, 0.2429, 0.4439], ["Ba", "2i", 0.1733, 0.1803, 0.0277], ["Ba", "2i", 0.3893, 0.6968, 0.8543], ["Ba", "2i", 0.4, 0.3012, 0.6585], ["V", "2i", 0.1768, 0.685, 0.2187], ["N", "2i", 0.0599, 0.0944, 0.7839], ["N", "2i", 0.1336, 0.4949, 0.1542], ["N", "2i", 0.245, 0.5538, 0.4046], ["N", "2i", 0.4143, 0.7601, 0.1027]], "relaxed_in": "r²SCAN", "starting_structure": "a calculated one from the Materials Project"}, "values": {"filled_shells": {"Ba 5p": {"electrons_per_atom": 5.9, "centre_eV": -13.79, "lower_mark_eV": -15.2, "upper_mark_eV": -12.5}, "V 3d": {"electrons_per_atom": 3.2, "centre_eV": -3.48, "lower_mark_eV": -3.8, "upper_mark_eV": -2.9}, "N 2p": {"electrons_per_atom": 4.4, "centre_eV": -2.79, "lower_mark_eV": -3.7, "upper_mark_eV": -1.7}}, "shares_within_0.3_eV_of_the_valence_band_top_percent": {"Ba 5d": 57, "N 2p": 4, "V 3d": 4, "the rest": 35}, "shares_within_0.3_eV_of_the_conduction_band_bottom_percent": {"Ba 5d": 70, "V 3d": 7, "N 2p": 5, "the rest": 17}, "shares_of_the_highest_filled_state_percent": {"Ba 5d": 61, "N 2p": 5, "V 3d": 2, "the rest": 32}, "shares_of_the_lowest_empty_state_percent": {"Ba 5d": 75, "V 3d": 8, "N 2p": 3, "the rest": 13}}, "ground_state": {"method": "r²SCAN", "program": "our DFT code", "energy_above_hull_meV_per_atom": 26, "magnetic_order": "none"}, "notes_on_the_results": {"notes": ["The highest energy at which Ba 5p holds most of the states is −12.04 eV, and the next band begins 8.05 eV above that.", "The remaining notes are on the crystal's structure and ground state.", "In r²SCAN, a gap as narrow as this crystal's is often half the real one, or less."]}, "run_times": {"this_property": ["Our DFT code, r²SCAN single point with density of states, 2 runs (18 atoms, 100 k-points, 486-point k-mesh for the density of states): 82 to 83 s each on 16 vCPUs (AMD EPYC).", "Of these, the runs added for the analysis of the shells (methods run: r²SCAN) used 22 vCPU-minutes.", "Of these, the runs added for the analysis of the band edges (methods run: r²SCAN) used 22 vCPU-minutes.", "A calculation may also rest on runs that weren't added for it."]}}